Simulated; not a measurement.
{"formula": "Cs3P2", "space_group": "C2/c", "property": "magnetic ground state among collinear orders", "method": {"name": "r²SCAN+rVV10", "program": "dft", "known_error": "On metals with no moment on V to Ni or in an f shell in our tests, it told rightly whether a magnet has a net moment or is an antiferromagnet in 4 of 7, gave moments to 7 of 18 that have no magnetic order, and made weak magnets' moments several times too large. Its competing phases and elements may have used any of our builds. Put on one zero, their energies agreed within 0.13 meV per atom in nine of ten, but about one magnetic run in fifty ended in another state."}, "notes": ["The moments are spins alone, and a site's is that within a sphere whose radius is about 0.4 of its atom's shortest bond."], "caution": "Some of these results are doubtful; see the notes after them.", "structure": {"cell": {"a": 9.02, "b": 9.242, "c": 9.224, "beta": 103.93}, "sites": [["Cs", "4e", 0, 0.1717, 0.25], ["Cs", "8f", 0.2081, 0.4591, 0.977], ["P", "8f", 0.0785, 0.2053, 0.6791]], "relaxed_in": "r²SCAN+rVV10", "starting_structure": "a calculated one, made by putting other elements into a structure from the Materials Project or the Crystallography Open Database and relaxing it with the learned potential PET-OMat"}, "values": {"magnetic_order": "ferromagnetic", "kind_of_order_is_decided_in_this_method": false, "net_moment_μB_per_formula_unit": 1.0, "magnetisation_T": 0.062, "site_moments_μB": {"P": 0.15}, "spin_polarisation_at_fermi_level_percent": -100, "whole_band_gap_of_the_insulating_spin_eV": 1.49, "list_of_orders": [{"order": "parallel spins", "energy_meV_per_magnetic_atom": 0}, {"order": "no moments", "energy_meV_per_magnetic_atom": 40}]}, "ground_state": {"method": "r²SCAN+rVV10", "program": "dft", "energy_above_hull_meV_per_atom": 0}, "notes_on_the_results": {"notes": ["A rougher run with slight opposed spins ended close enough in energy to parallel spins that those may not be the lowest, so the kind of order isn't decided.", "By their coarse meshes of k-points, the list's energies can be several meV off.", "The polarisation is averaged over about 0.1 eV, and is negative since it favours the minority spin.", "DFT often gives a metal weak moments that the real one lacks, so this one's may not be real.", "This is the lowest state found from 11 collinear starts. The list's distances and energies, per P, are from rougher runs with fewer k-points, on the structure relaxed from parallel spins. With the two compared states relaxed and with the full k-points, the best other state lies 39 meV per P higher. One rougher run, whose opposed spins are slight within the atomic spheres, ended 11.9 meV per P above parallel spins, and isn't counted among the other states. So parallel spins may lead by less or not at all.", "It is a half-metal, with its gap in the majority spin."]}}